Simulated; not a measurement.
{"formula": "GaMo4S8", "space_group": "F-43m", "property": "the band gap in the modified Becke–Johnson potential, a semilocal stand-in for a hybrid", "method": {"name": "the mBJ potential, starting from the crystal as relaxed in r²SCAN", "program": "VASP 6.6.1", "run_in": "mBJ", "in_general": "Tran and Blaha's potential (2009) is made for gaps. It is self-consistent on the ground state's structure and magnetic order, without spin–orbit coupling. In our tests against measured gaps, it erred by 0.2 eV without bias for 29 common s–p semiconductors, where r²SCAN was 0.55 too low. mBJ averaged 0.7 too low for wide-gap insulators, 0.4 for empty d shells and 1.3 for copper(I). Open d shells can be far off. VASP gives the potential and its levels, and our own scripts find the band edges.", "caveats": ["The authors of mBJ fitted its two parameters to the measured band gaps of 23 solids, and this crystal may have been among them."]}, "values": {"band_gap_in_mBJ_in_eV": 0.31, "excess_of_the_least_direct_gap_over_the_band_gap_in_mBJ_in_eV": 0.03}, "structure": {"cell": {"a": 9.79}, "sites": [["Ga", "4a", 0, 0, 0], ["Mo", "16e", 0.3984, 0.3984, 0.3984], ["S", "16e", 0.135, 0.135, 0.135], ["S", "16e", 0.6331, 0.6331, 0.6331]], "relaxed_in": "r²SCAN", "starting_structure": "a measured one from the Crystallography Open Database"}, "notes_on_the_results": {"notes": ["Band gap in mBJ, by VASP, on the structure and in the magnetic order that r²SCAN gave: 0.31 eV, indirect, from X to W. Both edges belong to the minority spin. The least direct gap within one spin is 0.34 eV, at W.", "The potential's strength c, which follows from the cell's mean of |∇ρ|/ρ, is 1.24. Becke and Johnson's own potential has c = 1.", "Band gap in r²SCAN itself, by our DFT code in the ground state: 0.21 eV, indirect, from X to Γ.", "Moments within atomic spheres in mBJ: Mo 0.17 μB (r²SCAN has 0.17)."]}, "run_times": {"this_calculation": ["VASP, mBJ ground state and band-edge search, including its r²SCAN start (13 atoms, 72 k-points, spin-polarised): 7.8 min on 16 vCPUs (Intel Xeon)."]}}